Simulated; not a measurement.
{"formula": "Tl3Er2SbS6", "space_group": "C2/m", "property": "band gap", "method": {"name": "HSE06, without phonons or spin–orbit coupling, but for the values that name the coupling", "program": "our DFT code", "known_error": "In our tests on six semiconductors with 4f electrons in the core, HSE06's gap was narrower than the measured one, mostly an edge of absorption, by 0.35 eV on average and by up to 0.6."}, "notes": ["Real 4f levels can lie within the gap, and absorb light below it.", "Coordinates of k are in the reciprocal axes of the conventional cell.", "The remaining notes are on the crystal's structure and ground state.", "Er is calculated as trivalent, with its 4f electrons held in the core, so their moment and levels are left out. Its PAW file is pslibrary's, regenerated with an added f projector that was set by agreement with VASP.", "The ground state's values with spin–orbit coupling are our DFT code's without it, plus the changes that VASP finds in r²SCAN, since our DFT code can't add it with our PAW files that hold 4f electrons in the core."], "caution": "The crystal's structure or ground state is in some doubt; see the notes after the results.", "structure": {"cell": {"a": 6.874, "b": 11.912, "c": 7.76, "beta": 107.18}, "sites": [["Tl", "2a", 0, 0, 0], ["Tl", "4g", 0, 0.3331, 0], ["Er", "4h", 0, 0.1666, 0.5], ["Sb", "2d", 0, 0.5, 0.5], ["S", "4i", 0.2297, 0, 0.6997], ["S", "8j", 0.2349, 0.3315, 0.6991]], "relaxed_in": "r²SCAN+rVV10", "starting_structure": "a calculated one from the Alexandria database"}, "values": {"band_gap_eV": 1.39, "gap_type": "indirect", "valence_top_at": "zone-boundary point k = (0, 0, 0.5)", "conduction_bottom_at": "zone-boundary point k = (0, 1, 0)", "least_direct_gap_eV": 1.75, "least_direct_gap_at": "zone-boundary point k = (0, 1, 0)", "band_gap_with_spin_orbit_eV": 1.27, "least_direct_gap_with_spin_orbit_eV": 1.64}, "ground_state": {"method": "r²SCAN+rVV10", "program": "our DFT code", "energy_above_hull_meV_per_atom": 11, "band_gap_eV": 1.07, "band_gap_with_spin_orbit_eV": 0.96, "magnetic_order_without_4f_moments": "none"}, "notes_on_the_results": {"notes": ["The gap with spin–orbit coupling is HSE06's, less the 0.12 eV that the coupling takes from the gap in VASP's r²SCAN on this structure. That is only an estimate, and may be too wide, since VASP's band edges weren't searched for. The least direct gap with it is estimated in the same way. The coupling can't be added in our DFT code, since our PAW files with 4f electrons in the core are only scalar-relativistic.", "The remaining notes are on the crystal's structure and ground state.", "The ground state's band edges weren't searched for again with spin–orbit coupling, so its gap with that may be too wide."]}, "run_times": {"this_property": ["Our DFT code, HSE06 single point with band energies (12 atoms, 48 k-points, bands at 2 k-points): 2.0 min on 16 vCPUs (Intel Xeon)."]}}